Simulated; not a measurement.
{"what": "The least recoil energy that knocks CuH off a surface, as in sputtering and in the ion step of plasma atomic layer etching", "surface": "bare Cu(111), then modified (added H: 12 in the cell, or 18.2 per nm²)", "kick": "It's given to the group CuH, led by its Cu, with ligands that it shared with its neighbours, along the outward normal.", "series": "Other records change the material, its ending, the modifier, its coverage, the kicked atoms or the angle.", "method": "Born–Oppenheimer molecular dynamics in plane-wave PAW DFT, with r²SCAN in VASP, a cutoff of 400 eV and no dipole correction. It has a shifted 2×2 mesh, Gaussian smearing of 0.2 eV, whose free energy it follows, and the PAW files Cu and H.", "search": "The kicked atoms are given one common velocity, and the rest start still, at 0 K. Velocity Verlet moves them on VASP's forces, with no thermostat and a time step that keeps each move under about 0.1 Å. As bonds stretch, the electrons are solved again from spin-polarised starts, and a lower state is taken. A trial near the threshold then goes back to about where that state became the lower. The energy that it still gains is added to the outward motion of the kicked atoms and their ligands. A trial ends once the leading atom has turned back, or has come clear, with whatever it carries, by 2.5 Å more than the covalent radii's sum and at least 4 Å, or by 0.8 Å less once it's over the whole slab and pulled by under 0.2 eV/Å. One that does neither in 1.6 ps or 700 steps, or that nears the slab's next image, counts as not leaving. One that is clear counts as leaving if it has energy to spare. That is its kinetic energy along the normal, less the binding that remains and the numerical drift of the total energy, of which a hot molecule, or one with atoms that weren't kicked, is charged only its rise's share. The binding comes from the slab and the fragment calculated apart, each neutral and as it stands. Kicks are tried until one that takes it off and one that doesn't lie within 6%. That assumes that a stronger kick never does less, which can fail where the atom runs into others or can take them with it. Where that seemed likely, a weaker kick was tried too.", "limits": "This is one site and one direction, and counts only the first flight. What leaves is taken to be neutral, and the electrons stay in their lowest state that was found. Their total spin is free to change, which a real flight may be too quick for, and would then cost more. There are no vibrations, which would spread the threshold, and no spin–orbit coupling, which would lower it for a heavy open-shell atom. It isn't the ion energy at which sputtering begins, since an ion passes on only part of its energy, and that has to be turned outwards.", "check_against_measurements": "Three thresholds in r²SCAN were checked against electron-beam damage. A threshold's largest part is the energy to free an atom, which was checked by 24 elements' cohesive energies, without zero-point or spin–orbit terms. In r²SCAN those are a mean of 0.36 eV (6%) off, and the differences between elements 0.51 eV (25%), of which 94% have the right sign. The three thresholds meet the marks that were set beforehand, but those differences miss theirs, of 20%, so a comparison between elemental solids is rough. Cu's own cohesive energy is 3.86 eV, 10.7% over the measured one (Kittel, 2005). Its bonds to other elements weren't checked.", "slab": "Cu₆₀H₁₂, over 66 Å². The slab was cut from the bulk crystal, with 5 atomic layers. The lowest 2 are held at the bulk's places. The modified layer is the lowest, in r²SCAN+rVV10 in our DFT code, of those that learned potentials proposed after 25,239 trial structures. A plasma leaves a layer that is less ordered, and often thicker. Its lattice is r²SCAN+rVV10's, from our DFT code. Its free atoms were relaxed in r²SCAN in VASP, to a largest force of 0.01 eV/Å.", "threshold_in_r²SCAN": {"eV": 5.61, "between_eV": [5.433, 5.732], "found": "where the spare energy vanishes, by interpolation", "the_Cu_leaves_just_above_it_as": "Cu"}, "the_kicked_atoms": {"about": "In r²SCAN, before the kick. Bonds are judged by distance, up to 1.25 times the covalent radii's sum, but none is counted between a compound's cations, and only one for an H on a non-metal. Bader's charges scatter by about 0.1 e between like atoms.", "kicked_mass_Da": 64.6, "depth_of_the_Cu_under_the_highest_atom_Å": 0.85, "bonds_to_the_rest_Å": {"Cu–Cu": [2.52, 2.52, 2.52, 2.52, 2.52, 2.52, 2.59, 2.59, 2.6], "Cu–H": [1.68, 1.69], "H–Cu": [1.68, 1.69]}, "bonds_within_the_group_Å": {"Cu–H": [1.69]}, "in_the_way": "Going straight, a kicked Cu would pass 1.45 Å from H 71. They're 1.68 Å apart at rest, and their covalent radii sum to 1.63. So it probably has to squeeze past, and the threshold may not be a measure of its bonds alone.", "Bader_charges_e": {"the_kicked_Cu": 0.25, "the_whole_group": 0.02, "mean_of_the_atoms_that_hold_it": {"Cu": 0.16, "H": -0.23}}}, "frozen_removal_energy": {"about": "The energy to take the kicked atoms far away with every atom frozen, theirs and the slab's, as single points on the r²SCAN structure. The slab and the free atoms are each neutral, and each the lowest that a few starting spins led to. The other methods start from r²SCAN's electronic states, and only rVV10 has long-range dispersion. Nothing relaxes, so it's more than a desorption energy.", "eV": {"r²SCAN": 4.85, "r²SCAN+rVV10": 5.16, "PBEsol": 5.1, "RPBE": 3.36}, "the_methods": "agree that it costs energy", "spread_eV": 1.8, "spread_%_of_r²SCAN's": 37.0, "moments_in_r²SCAN_μB": {"free CuH": 0, "the slab that is left": 0.01}}, "trials_in_r²SCAN": [{"kick_eV": 5.433, "outcome": "Cu comes clear, but would fall back", "kicked_atoms_that_the_Cu_left_behind": ["H"], "after_fs": 254, "steps_calculated": 158, "highest_rise_of_the_group's_centre_Å": 3.94, "kinetic_energy_along_the_normal_eV": 0.01, "binding_that_remains_eV": 0.15, "spare_eV": -0.19, "gained_by_changes_of_spin_state_eV": 0.03, "drift_of_the_total_energy_%_of_the_kick": 1.0}, {"kick_eV": 5.732, "outcome": "Cu leaves", "kicked_atoms_that_the_Cu_left_behind": ["H"], "after_fs": 194, "steps_calculated": 115, "highest_rise_of_the_group's_centre_Å": 4.21, "kinetic_energy_along_the_normal_eV": 0.35, "binding_that_remains_eV": 0.11, "spare_eV": 0.12, "gained_by_changes_of_spin_state_eV": 0.21, "drift_of_the_total_energy_%_of_the_kick": 2.1}, {"kick_eV": 6.047, "outcome": "Cu leaves", "kicked_atoms_that_the_Cu_left_behind": ["H"], "after_fs": 157, "steps_calculated": 92, "highest_rise_of_the_group's_centre_Å": 4.08, "kinetic_energy_along_the_normal_eV": 0.67, "binding_that_remains_eV": 0.14, "spare_eV": 0.44, "gained_by_changes_of_spin_state_eV": 0.03, "drift_of_the_total_energy_%_of_the_kick": 1.6}, {"kick_eV": 7.094, "outcome": "Cu leaves", "kicked_atoms_that_the_Cu_left_behind": ["H"], "after_fs": 123, "steps_calculated": 58, "highest_rise_of_the_group's_centre_Å": 4.08, "kinetic_energy_along_the_normal_eV": 1.76, "binding_that_remains_eV": 0.13, "spare_eV": 1.48, "gained_by_changes_of_spin_state_eV": 0.01, "drift_of_the_total_energy_%_of_the_kick": 2.2}], "tests_of_the_method": {"The frozen removal energy in r²SCAN on a shifted 4×4 mesh": {"eV": 4.79, "difference_eV": -0.06, "difference_%": -1.3}}, "structure": {"about": "In Å, with atoms counted from 0.", "cell": [[8.721, 0.0, 0.0], [-4.36, 7.553, 0.0], [0.0, 0.0, 23.1]], "symbols": ["Cu", "Cu", "Cu", "Cu", "Cu", "Cu", "Cu", "Cu", "Cu", "Cu", "Cu", "Cu", "Cu", "Cu", "Cu", "Cu", "Cu", "Cu", "Cu", "Cu", "Cu", "Cu", "Cu", "Cu", "Cu", "Cu", "Cu", "Cu", "Cu", "Cu", "Cu", "Cu", "Cu", "Cu", "Cu", "Cu", "Cu", "Cu", "Cu", "Cu", "Cu", "Cu", "Cu", "Cu", "Cu", "Cu", "Cu", "Cu", "Cu", "Cu", "Cu", "Cu", "Cu", "Cu", "Cu", "Cu", "Cu", "Cu", "Cu", "Cu", "H", "H", "H", "H", "H", "H", "H", "H", "H", "H", "H", "H"], "positions": [[-1.454, 2.518, 2.0], [-1.454, 5.035, 2.0], [-3.634, 6.294, 2.0], [0.727, 1.259, 2.0], [0.727, 3.776, 2.0], [2.907, 0.0, 2.0], [2.907, 2.518, 2.0], [2.907, 5.035, 2.0], [0.727, 6.294, 2.0], [5.087, 1.259, 2.0], [5.087, 3.776, 2.0], [7.267, 0.0, 2.0], [-0.727, 1.259, 4.056], [-0.727, 3.776, 4.056], [-2.907, 5.035, 4.056], [1.454, 0.0, 4.056], [1.454, 2.518, 4.056], [-0.727, 6.294, 4.056], [3.634, 1.259, 4.056], [3.634, 3.776, 4.056], [1.454, 5.035, 4.056], [5.814, 0.0, 4.056], [5.814, 2.518, 4.056], [3.634, 6.294, 4.056], [-0.005, -0.008, 6.134], [-0.005, 2.509, 6.134], [-2.185, 3.768, 6.134], [-2.185, 6.285, 6.134], [2.175, 1.25, 6.133], [-0.005, 5.027, 6.134], [4.356, -0.008, 6.133], [4.356, 2.509, 6.134], [2.175, 3.768, 6.134], [2.175, 6.285, 6.133], [6.536, 1.25, 6.133], [4.356, 5.027, 6.134], [-3.638, 6.285, 8.194], [0.722, 1.25, 8.194], [-1.458, 2.509, 8.194], [-1.458, 5.027, 8.194], [2.902, -0.008, 8.194], [0.722, 3.768, 8.194], [0.722, 6.285, 8.194], [5.082, 1.25, 8.194], [2.902, 2.509, 8.194], [2.902, 5.027, 8.194], [7.263, -0.008, 8.194], [5.082, 3.768, 8.194], [-2.91, 5.031, 10.343], [1.451, -0.004, 10.343], [-0.729, 1.255, 10.343], [-0.729, 3.772, 10.343], [-0.73, 6.29, 10.343], [1.451, 2.514, 10.343], [1.451, 5.031, 10.343], [5.811, -0.004, 10.343], [3.631, 1.255, 10.343], [3.631, 3.772, 10.343], [3.631, 6.29, 10.343], [5.811, 2.514, 10.343], [2.175, 8.804, 11.195], [-4.365, 5.028, 11.195], [6.536, -1.266, 11.195], [-2.185, 3.769, 11.195], [4.355, -0.008, 11.195], [-0.005, 5.028, 11.195], [2.175, 3.769, 11.195], [4.356, 2.51, 11.195], [8.716, -0.007, 11.195], [-0.005, 2.51, 11.195], [2.175, 1.251, 11.195], [2.175, -1.266, 11.195]], "held_atoms": [0, 1, 2, 3, 4, 5, 6, 7, 8, 9, 10, 11, 12, 13, 14, 15, 16, 17, 18, 19, 20, 21, 22, 23], "kicked_atoms": [48, 63], "direction_of_the_kick": [0, 0, 1], "moves_of_over_0.2_Å_by_the_end_of_the_trial_at_5.732_eV": {"Cu 48": [0.02, -0.06, 4.27], "Cu 57": [-0.04, -0.02, 0.2], "Cu 59": [-0.01, -0.04, 0.21], "H 71": [-0.06, -0.12, -0.18]}}, "run_times": ["r²SCAN relaxation in VASP (72 atoms): 1,408 s on 32 vCPUs (AMD EPYC).", "single point in VASP (r²SCAN), 8 runs (70 to 72 atoms): 236 to 1,032 s each on 32 vCPUs (AMD EPYC, Intel Xeon).", "single points of a free atom or molecule in VASP, in several spin states (r²SCAN), 2 runs (1 to 2 atoms): 79 to 110 s each on 16 vCPUs (AMD EPYC, Intel Xeon).", "a leg of a r²SCAN trajectory in VASP, 12 runs (72 atoms): 3,110 to 8,787 s each on 32 vCPUs (AMD EPYC, Intel Xeon).", "single points in VASP (r²SCAN, r²SCAN+rVV10, PBEsol, RPBE), 2 runs (70 to 72 atoms): 441 to 449 s each on 32 vCPUs (AMD EPYC, Intel Xeon).", "single points of a free atom or molecule in VASP, in several spin states (r²SCAN, r²SCAN+rVV10, PBEsol, RPBE) (2 atoms): 91 s on 16 vCPUs (AMD EPYC).", "r²SCAN single point in VASP, with Bader's charges by critic2 (72 atoms): 452 s on 32 vCPUs (Intel Xeon)."]}